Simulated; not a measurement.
{"formula": "AgCr(SeO3)2", "space_group": "Pna2_1", "property": "altermagnetism and spin splitting", "method": {"name": "r²SCAN+U (U = 1 eV on Cr)", "program": "dft", "known_error": "Its classing of a given order agreed with a second analysis for all 137 antiferromagnets in our tests, and r²SCAN overstated the largest splitting by 40% in the one metal that we set against photoemission (Yang et al., arXiv:2405.12575)."}, "notes": ["These values belong to the calculated collinear order, which may well not be the real one, and another order would have others.", "The remaining notes are on the crystal's structure and ground state.", "In our tests on oxides, the gap in r²SCAN with a U missed measured ones by 0.5 eV on average, and was about as often too wide as too narrow.", "r²SCAN+U can choose the wrong magnetic order, or give one to a crystal that really has none."], "caution": "Some of these results are doubtful; see the notes after them.", "structure": {"cell": {"a": 13.837, "b": 5.229, "c": 7.608}, "sites": [["Ag", "4a", 0.1204, 0.1225, 0], ["Cr", "4a", 0.126, 0.792, 0.4876], ["Se", "4a", 0.0296, 0.305, 0.6732], ["Se", "4a", 0.2197, 0.2737, 0.3044], ["O", "4a", 0.0122, 0.5817, 0.5578], ["O", "4a", 0.0379, 0.0922, 0.5017], ["O", "4a", 0.0866, 0.7577, 0.2348], ["O", "4a", 0.1647, 0.8361, 0.7392], ["O", "4a", 0.2132, 0.4893, 0.4759], ["O", "4a", 0.2386, -0.0021, 0.4162]], "relaxed_in": "r²SCAN+U (U = 1 eV on Cr)", "starting_structure": "a guess, made by putting other elements into another crystal's structure, and relaxing or resizing it with learned potentials"}, "values": {"is_altermagnet": true, "largest_spin_moment_within_a_sphere_μB": 2.43, "wave_type": "d", "mean_splitting_in_the_top_1_eV_of_filled_states_eV": 0.015, "mean_splitting_in_the_bottom_1_eV_of_empty_states_eV": 0.028, "largest_splitting_in_those_filled_states_eV": 0.093, "is_clearly_below_other_sorts_of_order": false, "best_other_order_less_best_altermagnet_meV_per_magnetic_atom": 0.2}, "ground_state": {"method": "r²SCAN+U", "program": "dft", "energy_above_hull_meV_per_atom": 0, "magnetic_order": "antiferromagnetic", "kind_of_order_is_decided_in_this_method": false}, "notes_on_the_results": {"notes": ["In the calculated order, spins are parallel out to 5.23 Å, and opposed in all of the Cr–Cr pairs at 5.60 Å and in none at 5.75 Å. The real crystal's pattern can be another.", "It is an altermagnet, of d-wave type. No translation or inversion takes one spin's atoms to the other's, but a twofold screw rotation does. So the two spins' bands are split, with a sign that changes across two surfaces through Γ. Of the orders that were searched, the best that isn't an altermagnet lies within 0.5 meV per Cr of it, which is too close to rank. That compares the best order of each sort on the structure and k-points of the search's rougher runs, and so leaves out what each gains by relaxing. An order that alternates from cell to cell is no altermagnet. For each of the 7 distinct ways to double the cell, the one that is most like this order was also run, with no atom moved from this order's own relaxed structure. The lowest of those, which alternates across the (100) planes, lies within 0.5 meV per Cr of it, which is too close to rank. The energy that is given for the best other order counts the lowest of the doubled cells too.", "The splittings leave out spin–orbit coupling, and are between each band and the same band of the other spin at its k-point. A mean splitting is over a mesh of 251 k-points that is skewed to keep off the planes where symmetry allows no splitting. The largest splitting found in the top 1 eV of the filled states is 0.093 eV, between −0.80 and −0.70 eV from the valence top, at a point near k = (0.32, 0.28, 0.3). Bands are paired in order of energy, which understates a splitting where they cross. Here k is in the reciprocal axes of the conventional cell.", "The remaining notes are on the crystal's structure and ground state.", "The magnetic order is undecided, since the lowest states are too close to rank with confidence.", "The gap depends on the order: in r²SCAN+U and on the same k-points, another state, with a net moment of 3.0 μB per formula unit, has a gap that is 0.31 eV narrower."]}, "run_times": {"this_property": ["r²SCAN+U single point with band energies (40 atoms, 80 k-points, bands at 125 k-points, spin-polarised): 6.3 min on 16 vCPUs (Intel Xeon).", "r²SCAN+U single point, 8 runs (spin-polarised): from 34 s (40 atoms, 48 k-points) to 3.6 min (80 atoms, 24 k-points) on 16 vCPUs, summing to 16 min.", "Together these used 5.9 vCPU-hours."]}}